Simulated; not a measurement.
{"formula": "Sr3Ta6Si4O26", "space_group": "P-62m", "property": "piezoelectric response", "method": {"name": "r²SCAN, from the Berry phases and stresses of strained cells, the Born charges and the vibrations at Γ, at 0 K", "program": "dft", "known_error": "In our tests of r²SCAN on three crystals like wurtzite, d₃₃ was 2 to 20% from the measured one, and a soft crystal's coefficients, or those whose electrons' and atoms' parts largely cancel, can be much further off."}, "notes": ["The coefficients are the independent ones of one domain, in Voigt's notation, with x along a and y in the plane of a and b. e is for a held strain, and d for a free crystal.", "The values leave out spin–orbit coupling.", "The remaining notes are on the crystal's structure and ground state.", "In a wide-gap oxide of Ti, V, Nb, Ta, Mo or W, the gap in r²SCAN is typically 0 to 15% below the measured edge of absorption, by our tests."], "structure": {"cell": {"a": 8.932, "c": 7.633}, "sites": [["Sr", "3f", 0.3993, 0, 0], ["Ta", "6i", 0.7616, 0, 0.255], ["Si", "4h", "1/3", "2/3", 0.2891], ["O", "2d", "1/3", "2/3", 0.5], ["O", "3f", 0.7848, 0, 0], ["O", "3g", 0.713, 0, 0.5], ["O", "6i", 0.187, 0, 0.2713], ["O", "12l", 0.1774, 0.6868, 0.2061]], "relaxed_in": "r²SCAN", "starting_structure": "a measured one from the Crystallography Open Database"}, "values": {"largest_longitudinal_e_C_per_m2": 1.02, "largest_longitudinal_d_pC_per_N": 6.4, "largest_shear_d_pC_per_N": 12.7, "size_of_hydrostatic_d_pC_per_N": 0.0, "largest_longitudinal_g_mV_m_per_N": 22.5, "largest_thickness_coupling_k2_percent": 1.6, "largest_shear_thickness_coupling_k2_percent": 4.6, "largest_clamped_film_e31f_C_per_m2": 1.35, "largest_harvesting_figure_GPa": 6.7, "e_C_per_m2": {"e11": -1.02}, "d_pC_per_N": {"d11": -6.4}, "elastic_constants_GPa": {"C11": 239, "C12": 78.7, "C13": 5.8, "C33": 211, "C44": 59.6}}, "ground_state": {"method": "r²SCAN", "program": "dft", "energy_above_hull_meV_per_atom": 5, "magnetic_order": "none"}, "notes_on_the_results": {"notes": ["The longitudinal e is largest in size along a, at −1.02 C/m². Of that, +0.17 comes from the electrons with the atoms held, and −1.19 from the atoms' shifts, to which the vibration at 64 cm⁻¹ (64% Sr and 29% O, by kinetic energy) gives −0.81.", "A plate's most nearly longitudinal thickness vibration has a coupling k² of up to 1.6%, with the plate's normal along a. Along it, the static permittivity with the cell held is 30.4, and the stiffness against stretching is 239 GPa. A shear thickness vibration's k² is up to 4.6%, with the normal along the lattice's [1 −1 0]. Its motion is along (x, y, z) = (0.50, 0.87, 0.00), with an e of 1.02 C/m² in size and a stiffness at zero field of 80.0 GPa. The static permittivity along that normal is 30.4.", "In a film that its substrate holds in the plane, the transverse coefficient e₃₁,f, which is the charge on its faces for a stretch in the plane, is up to 1.35 C/m² in size, with the film's normal along a. With that normal, e₃₁,f is +1.35 C/m² for a stretch along (x, y, z) = (0.00, 1.00, 0.00), against +0.02 for one across that. Of the +1.35, −0.23 comes from the electrons with the atoms held, and +1.58 from the atoms' shifts, to which the vibration at 64 cm⁻¹ (64% Sr and 29% O, by kinetic energy) gives +1.07. The harvesting figure e₃₁,f²/ε is up to 6.7 GPa, with the normal along a, where the film's relative permittivity is 30.9.", "In size, the largest longitudinal d is 6.4 pC/N, along a. The largest voltage coefficient g of a plate with electrodes on its faces, which is d over the free crystal's permittivity, both along its normal, is 22.5 mV m/N, along a. The largest shear coefficient of any cut is 12.7 pC/N in size, with the field along the lattice's [1 −1 0], and the shear in a plane that contains the field. The crystal isn't polar, so an equal pressure on all sides gives no polarisation."]}, "run_times": {"this_property": ["r²SCAN DFPT Γ-point phonons, permittivity and Born charges with their ground state (39 atoms, 3×3×3 k-mesh, further k-points of its own for the field's response): 2.7 min on 16 vCPUs (AMD EPYC).", "r²SCAN single point with Berry-phase polarisation, 3 runs (39 atoms, 36 k-points): 3.3 to 3.5 min each on 4 vCPUs (AMD EPYC), summing to 10 min.", "r²SCAN single point with Berry-phase polarisation, 2 runs (39 atoms, 36 k-points): 77 to 93 s each on 16 vCPUs (AMD EPYC).", "Together these used 2.2 vCPU-hours."]}}